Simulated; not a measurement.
{"series": "Capture at the levels of Ti_Ga in zinc-blende GaAs", "what_changes": "the charge", "about": "These values are gathered from the members' own records, and the series may have further members that aren't given here. A pair of members is compared in the methods that have both. The methods disagree on it if two put it in opposite orders, each by more than any stated margin, and it's otherwise too close to tell if one is within that margin. Signs are counted likewise. A percentage is null where the mean size is within the margin. Agreement between methods doesn't show that they're right.", "quantities": [{"quantity": "the level above the valence band, in eV", "methods_and_checks": ["DFT, in supercells of 120 to 224 sites, with the screened hybrid HSE06, r²SCAN with 1/ε∞ of exact exchange (DD-r²SCAN), the middle-range hybrid HISS and plain r²SCAN. Each has its own band edges and its own curves, along the line between the two charges' minima. A small v is a vacancy. HSE06's levels passed their lab check, missing 55 measured ones, mostly in Si, Ge and GaN, by 0.13 eV on average (10% of the gap), while HISS's and r²SCAN's failed it. HSE06's differences within a host missed by 0.14 eV, nearly their own mean size, its only three in oxides were about 0.4 eV too shallow, and no gate oxide or silicon nitride was checked."], "members": [{"member": "(+1/0)", "HSE06": 0.29, "DD-r²SCAN": 0.41, "r²SCAN": 0.38}, {"member": "(0/-1)", "note": "It's outside the gap in r²SCAN.", "HSE06": 1.16, "DD-r²SCAN": 1.14, "HISS": 1.18, "r²SCAN": 0.99}]}, {"quantity": "the mean of the two charges' relaxation energies, in eV", "methods_and_checks": ["DFT, in supercells of 120 to 224 sites, with the screened hybrid HSE06, r²SCAN with 1/ε∞ of exact exchange (DD-r²SCAN), the middle-range hybrid HISS and plain r²SCAN. Each has its own band edges and its own curves, along the line between the two charges' minima. A small v is a vacancy. These missed their lab check: 20 in HSE06, mostly in GaN, were too large by 0.17 eV on average (53% of their mean), as an offset and not a factor, though changes within a host were good to 28%."], "members": [{"member": "(+1/0)"}, {"member": "(0/-1)"}]}, {"quantity": "the classical barrier to capturing an electron, in eV, where the level is in the gap and the curves give one under 2.5", "methods_and_checks": ["DFT, in supercells of 120 to 224 sites, with the screened hybrid HSE06, r²SCAN with 1/ε∞ of exact exchange (DD-r²SCAN), the middle-range hybrid HISS and plain r²SCAN. Each has its own band edges and its own curves, along the line between the two charges' minima. A small v is a vacancy. These missed their lab check: half of 16 in HSE06 were 0.12 to 2.3 eV where the measured activation energy is under 0.09, so a high one doesn't show that the real capture is slow."], "members": [{"member": "(+1/0)"}, {"member": "(0/-1)", "HSE06": 0.03, "DD-r²SCAN": 0.05}]}]}